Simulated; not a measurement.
{"formula": "CoSb", "space_group": "P6_3/mmc", "property": "vacancy", "of": {"defect": "Co vacancy", "charge": 0}, "method": {"name": "r²SCAN supercell, relaxed in a fixed cell", "program": "dft", "known_error": "In 25 pure metals the vacancy's energy was 0.3 eV from the measured one on average and up to 1.1 eV off; no alloy or metallic compound was checked, and of magnetic compounds only two oxides, whose O vacancies were 0.3 and 0.9 eV too high."}, "notes": ["It is in an antiferromagnetic supercell of 48 atoms that repeats every 9.3 Å.", "The values leave out spin–orbit coupling.", "The remaining notes are on the crystal's structure and ground state.", "r²SCAN puts the magnetic metals Cr, Fe and Co too low in energy beside many of their compounds, so one that has been made can seem unstable, most of all where that element is among its competing phases.", "r²SCAN can give a metal moments that are too large, or that the real one lacks, and can choose the wrong order."], "caution": "Some of these results are doubtful; see the notes after them.", "structure": {"cell": {"a": 3.871, "c": 5.158}, "sites": [["Co", "2a", 0, 0, 0], ["Sb", "2c", "1/3", "2/3", 0.25]], "relaxed_in": "r²SCAN", "starting_structure": "a measured one from the Crystallography Open Database"}, "values": {"formation_energy_with_its_atom_put_in_its_element_eV": 0.16, "the_same_with_no_atom_moved_eV": 0.3, "element_as": "ferromagnetic fcc Co (space group Fm-3m, lower in r²SCAN than its usual form)", "change_of_net_moment_muB": 0.2}, "ground_state": {"method": "r²SCAN", "program": "dft", "energy_above_hull_meV_per_atom": 68, "magnetic_order": "antiferromagnetic"}, "notes_on_the_results": {"notes": ["Relaxing moves the nearest atoms: 2 Co by 0.02 Å outwards; 6 Sb by under 0.01 Å on average.", "A learned potential (PET-OMat) gave DFT its first guess, and found no other low minimum by pushing the atoms around this vacancy.", "The crystal lies above a mixture that has elemental Co, so Co's chemical potential in it may be above the element's, which would raise the energy by as much.", "The remaining notes are on the crystal's structure and ground state.", "In its magnetic order, a distortion strains the crystal by up to 0.3%, which is averaged out in the structure that is given."]}, "run_times": {"this_property": ["The learned potential PET-OMat, relaxations of a supercell with a vacancy (47 atoms, 1 defect position): 26 s on 16 vCPUs (AMD EPYC).", "r²SCAN relaxation in a fixed cell, 2 runs (24 k-points, spin-polarised, 4 steps): 78 s (48 atoms) and 88 s (47 atoms) on 16 vCPUs (AMD EPYC).", "r²SCAN single point, 3 runs (spin-polarised): from 59 s (47 atoms, 24 k-points) to 6.5 min (47 atoms, 192 k-points) on 16 vCPUs (AMD EPYC), summing to 8.9 min.", "r²SCAN single point (8 atoms, 144 k-points, spin-polarised): 15 s on 4 vCPUs (AMD EPYC).", "Together these used 3.2 vCPU-hours.", "Its runs, timed or not, include those on the perfect crystal, but not any shared ones behind its element's energy."]}}